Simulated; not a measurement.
{"formula": "Co2Mn0.25Zr0.75Sn", "space_group": "Fm-3m", "property": "random alloy", "of": {"alloy": "Co2Mn1-xZrxSn", "x": 0.75}, "method": {"name": "r²SCAN on a special quasirandom cell of 64 atoms, at 0 K and without the entropy of mixing", "program": "The DFT code, and icet 4.0 for the arrangement", "known_error": "We have no test on such alloys, and in our tests on eight alloys of two metals, the mixing energy missed the measured or fitted one by 17 meV per atom on average, and by 48 in Cu–Au."}, "notes": ["Those differ slightly, which adds to the error of any difference between the runs, and can by itself fail a check.", "In our tests on metals, r²SCAN made strong magnets' moments 14% too large on average, and gave moments to many that have no magnetic order, which can also shift a mixing energy.", "The cell holds only 4 Mn atoms, so it is a rough stand-in for a random alloy.", "The distances are means over each shared site's 8 nearest atoms.", "Our list of phases has no other structure of this formula, so none was compared.", "r²SCAN puts the magnetic metals Cr, Fe and Co too low in energy beside many of their compounds, so one that has been made can seem unstable, most of all where that element is among its competing phases. In our tests, the formation energies of CoSb, Co₂P, Zr₂Co, HfCo₂, FeGe, FeSi and Cr₃Si lay about 0.1 to 0.2 eV per atom above measured ones, but those of Pt's alloys with Cr or Fe (CrPt₃, FePt, FePt₃ and Fe₃Pt) lay about as far below. r²SCAN puts grey tin, the reference for Sn, about 0.1 eV per atom too far below white tin, the metal (against the real difference in Mehl et al., arXiv:2010.07168). So a metal's formation energy can be about 0.1 eV too high for each Sn atom, as our fit to measured intermetallics also finds, with a wide scatter. That changes its energy above the hull only where elemental Sn is a competing phase."], "values": {"mixing_energy_meV_per_atom": 24.6, "interaction_parameter_eV_per_shared_site": 0.525, "formation_energy_eV_per_atom": -0.305, "net_spin_moment_μB_per_atom": 0.69, "mean_sizes_of_spin_moments_in_atomic_spheres_μB": {"Co": 1.16, "Zr": 0.18, "Mn": 3.6}, "density_g_per_cm3": 8.91, "volume_Å3_per_atom": 14.85, "volume_above_vegards_law_percent": 0.5, "mean_nearest_neighbour_distances_Å": {"Co–Mn": 2.64, "Co–Zr": 2.7}}, "structure": {"cell": {"a": 6.193}, "sites": [["Co", "8c", 0.25, 0.25, 0.25], [{"Mn": 0.25, "Zr": 0.75}, "4a", 0, 0, 0], ["Sn", "4b", 0.5, 0.5, 0.5]], "relaxed_in": "r²SCAN", "starting_structure": "one between the relaxed Co2MnSn and Co2ZrSn, both begun in the structure of Co2MnSn, which is a measured one from the Crystallography Open Database"}, "ground_state": {"method": "r²SCAN", "program": "dft", "energy_above_hull_meV_per_atom": 25}, "notes_on_the_results": {"notes": ["The mixing energy takes the end members on the cell's own k-points, and would be 24.5 meV per atom with them on their usual meshes. In our tests on small cells of metals, the k-points left errors of up to 4 meV per atom in the mixing energy.", "The cell's spins were started in the ferromagnetic order that was found for Co2ZrSn, but any on Mn as they lie in Co2MnSn. No other start was tried, so a lower state may exist, and a real alloy's spins may be disordered. The mixing energy is taken from each end member's own lowest state, which for Co2MnSn is ferromagnetic.", "Co2ZrSn has no spin on some or all of the sites of Mn, whose spins were started all parallel, which needn't be their own order.", "The structure is the supercell's average, in Co2MnSn's symmetry, and the atoms lie up to 0.07 Å from its sites. A learned potential took the relaxation's first steps, and DFT finished it.", "The formation energy is relative to ferromagnetic fcc Co (lower in r²SCAN than its usual form), ω-Zr (lower in r²SCAN than its usual form), antiferromagnetic δ-Mn (lower in r²SCAN than its usual form) and grey Sn."]}, "run_times": {"this_property": ["r²SCAN single point, 20 runs: from 4 s (4 atoms, 6×6×6 k-mesh, spin-polarised) to 51 s (8 atoms, 864 k-points, spin-polarised) on 4 vCPUs, summing to 6.5 min.", "r²SCAN single point, 4 runs (spin-polarised): from 11 s (8 atoms, 864 k-points) to 12 min (64 atoms, 5×5×5 k-mesh) on 16 vCPUs (AMD EPYC), summing to 13 min.", "r²SCAN relaxation, 5 runs (spin-polarised): from 6 s (4 atoms, 9×9×9 k-mesh, 4 steps) to 2.0 min (8 atoms, 392 k-points, 9 steps) on 4 vCPUs, summing to 3.1 min.", "r²SCAN relaxation, 7 runs (spin-polarised): from 8 s (4 atoms, 15×15×15 k-mesh, 4 steps) to 16 min (64 atoms, 48 k-points, 4 steps) on 16 vCPUs, summing to 18 min.", "r²SCAN single point, 3 runs (spin-polarised, light settings): from 14 s (4 atoms, 9×9×9 k-mesh) to 2.6 min (8 atoms, 512 k-points) on 4 vCPUs, summing to 3.3 min.", "r²SCAN single point with band energies, 3 runs (4 atoms, spin-polarised): from 13 s (15×15×15 k-mesh, bands at 11 k-points) to 18 s (15×15×15 k-mesh, bands at 132 k-points) on 4 vCPUs, summing to 47 s.", "r²SCAN single point with density of states (4 atoms, 14×14×14 k-mesh, spin-polarised): 5 s on 16 vCPUs (AMD EPYC).", "r²SCAN+SOC single point with density of states (4 atoms, 14×14×14 k-mesh): 2.7 min on 4 vCPUs (AMD EPYC 9R45).", "The learned potential PET-OMat, first guess at the structure, which DFT may not use (4 atoms): 6 s on 4 vCPUs (AMD EPYC).", "The learned potential PET-OMat, relaxations of the shaken end members, with the choice of their supercell (64 atoms): 22 s on 4 vCPUs (AMD EPYC).", "icet and the learned potential PET-OMat, search for a special quasirandom structure, and its relaxation to start DFT from (64 atoms): 21 s on 4 vCPUs (AMD EPYC).", "Together these used 9.4 vCPU-hours.", "Of these, the runs added for a random alloy's supercell (methods run: r²SCAN, a learned potential) used 9.2 vCPU-hours.", "A calculation may also rest on runs that weren't added for it.", "Its runs, timed or not, include those on its pure end members."]}}